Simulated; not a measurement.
{"title": "Co-reactant's ligand exchange, on hydroxylated bixbyite In₂O₃(111), with 3.4 bridging OH per nm²: first GaCl₃ monomer binds at O–H and loses Cl as HCl; and in this step H₂O replaces the grafted group's Cl with OH, releasing HCl", "sort": "co-reactant's ligand exchange", "process": "Steps of this sort occur in a co-reactant's half-cycle of atomic layer deposition. These molecules and this surface are one of many combinations that were calculated for comparison, and need not be a working process.", "equation": "O–GaCl₂* + H₂O → O–GaCl(OH)* + HCl", "notation": "A star marks what is bound to the surface. The atoms before a grafted atom count the surface's hydrogens that its ligands have taken, and it may be bonded to more.", "surface": "hydroxylated bixbyite In₂O₃(111), with 3.4 bridging OH per nm², carrying the product of O–H* + GaCl₃ → O–GaCl₂* + HCl. Its Ga atom is bonded to one O and one OH of the face's own", "molecules": ["GaCl₃, gallium trichloride", "H₂O, water", "HCl, hydrogen chloride"], "series": [{"series": "on several surfaces: first GaCl₃ monomer binds at X–H and loses Cl as HCl; and in this step H₂O replaces the grafted group's Cl with OH, releasing HCl", "what_changes": "the surface", "here": "hydroxylated bixbyite In₂O₃(111), with 3.4 bridging OH per nm²"}, {"series": "on hydroxylated bixbyite In₂O₃(111), with 3.4 bridging OH per nm²: first MCl₃ binds at O–H and loses Cl as HCl; and in this step H₂O replaces the grafted group's Cl with OH, releasing HCl", "what_changes": "the central atom M", "here": "Ga"}, {"series": "on hydroxylated bixbyite In₂O₃(111), with 3.4 bridging OH per nm²: first GaL₃ binds at O–H and loses L as HL; and in this step H₂O replaces the grafted group's L with OH, releasing HL", "what_changes": "the ligand L", "here": "Cl"}], "method": {"slab": "The slab was cut from the bulk crystal, with 3 trilayers, of which the lowest is held. Water was split on it, at places that were sought with the learned potential PET-MAD and ranked in r²SCAN+rVV10. Its back has the same ending, which is held too. The cell has r²SCAN+rVV10's own lattice constants. For this record DFT relaxed all but the 49 held atoms of the slab's 140 (GaIn₄₈H₁₁O₇₈Cl₂), in a periodic cell of 14.32 by 14.32 Å at 120° (1.78 nm²) that is 25 Å high.", "dft": "Plane-wave PAW DFT in our DFT code, with a cutoff of 540 eV (around which the plane waves fade out), the Γ point alone, Gaussian smearing of 0.01 eV and a dipole correction. Each gas is one molecule in a box, at the same cutoff. Structures were converged on r²SCAN+rVV10's own forces, to 0.03 eV/Å unless a doubt says otherwise, by our optimiser, in which a learned potential only chooses the next point. Each energy is then a single point with a search for lower electronic states, magnetic ones included. The values in HSE06-D3(BJ), rev-vdW-DF2, RPBE and ωB97M-V are such single points on r²SCAN+rVV10's structures, and not those methods' own minima or saddles. RPBE has no dispersion term, so can put a state that dispersion binds, as it does a large adsorbed molecule, far too high.", "search": "Paths were searched with the potential PET-MAD (PET-MAD-S 1.6, learned from r²SCAN without spin), with D3(BJ) added. From 6 choices of reacting atoms it relaxed 221 poses with the bonds half made, tried to climb from 40 of them to saddles, and drove the bonds from 20 other starts, and found 19 paths, repeats included. The choices were of these sorts: at the grafted Ga, with the molecule's hydrogen going straight to the Cl; at the grafted Ga, with the molecule's proton passed on by an OH bonded to one Ga and one In; at the grafted Ga, with the molecule's proton passed on by an OH bonded to three In. A second learned potential made 152 further searches for saddles and relaxed 200 poses of the adsorbed gas. The path that is given began as the second potential's proposal. 5 of the lowest paths were then tried in DFT. The record gives one that runs downhill from the gas if there is one, and otherwise the lowest, preferring those without side reactions. Each saddle has a negative curvature in DFT, and was followed down on both sides. A lower path, or another reaction altogether, may exist. Any barrier between the gas and the path's start wasn't searched for in DFT.", "zero_point_terms": "They are harmonic, from the vibrations of 9 atoms at and around the reacting bonds, with all the others held. Each is for r²SCAN+rVV10's own states, and needn't suit a method whose value is between others.", "warnings": "The optimiser's points go through the program's interface for dynamics, which can warn of a trajectory's energy whenever the search jumps to an unrelated structure. A real change of electronic state at a given structure shows against its single point, and is then listed as a doubt."}, "known_errors": ["This sort of step missed our check against measurements. Against 4 measured apparent activation energies, of silanes with silica's OH and of water with Al–CH₃, with zero-point terms added, r²SCAN+rVV10 was off by 0.27 eV on average (31% of their mean size), and too low in 2. On the same structures the error was 0.26 eV (30%) in HSE06-D3(BJ), 0.28 eV (33%) in rev-vdW-DF2, 0.48 eV (56%) in RPBE. Of 5 differences over 0.3 eV between those cases, r²SCAN+rVV10 had the right sign in 3, and was off by 0.45 eV (55%) on average. One reference was measured in supercritical CO₂, and one is our slope through two measured rates. No barrier of a metal precursor, or on a nitride, was checked. As a rough test of energies, one molecule's ligand exchanges in r²SCAN+rVV10 released this share of a whole cycle's measured heat, which includes the film's condensation: 72% for Al₂O₃.", "In 97 random steps of this kind, searched with one potential, a second search with twice the tries found a path more than 0.1 eV lower, or one with no barrier, in 16, where barriers averaged 0.9 eV. Three slower ones hadn't ended, and neither search can find a mechanism that wasn't among its routes.", "On our structures, mostly of non-metals, VASP's single points repeated 133 of r²SCAN+rVV10's barriers to 0.008 eV on average (1% of their mean size), and 159 reaction energies to 0.012 eV (1%). A finer k-mesh moved such values by under 0.01 eV on average (under 1%), and by 0.17 eV at most.", "Energies are electronic ones, extrapolated to no smearing, with no zero-point, thermal or entropy terms and no spin–orbit coupling. They hold for this slab and coverage, and the slab's size wasn't varied for this case."], "doubts": ["Some of these results are doubtful; see the notes after them."], "reacting_bonds": {"site_and_mechanism": "at the grafted Ga, with the molecule's hydrogen going straight to the Cl", "bonds_to_form": ["H142–Cl140", "Ga138–O141"], "bonds_to_break": ["O141–H142"], "bonds_free_to_break_or_stay": ["Ga138–Cl140"]}, "outcome": "Two saddles were found on the path. The path's largest rise is from the adsorbed complex to the products apart.", "values": [{"quantity": "barrier", "definition": "The energy of saddle 2 less that of the adsorbed complex. It's the path's largest rise from a minimum to a later saddle. The path itself starts 0.28 eV above the latter, and no barrier between those two was calculated.", "eV": {"r²SCAN+rVV10": 1.44, "HSE06-D3(BJ)": 1.41, "rev-vdW-DF2": 1.25, "RPBE": 0.98, "ωB97M-V": 1.44}, "agreement": "The slab's 4 methods with dispersion span 0.19 eV, or 13% of r²SCAN+rVV10's value.", "zero_point_term_to_add_eV": {"r²SCAN+rVV10": -0.15}}, {"quantity": "saddle's energy from the gas", "definition": "The energy of saddle 2 less that of the reactants apart. It's negative where the saddle lies below the gas's level.", "eV": {"r²SCAN+rVV10": 0.3, "HSE06-D3(BJ)": 0.38, "rev-vdW-DF2": 0.3, "RPBE": 0.53, "ωB97M-V": 0.36}, "agreement": "The slab's 4 methods with dispersion agree on the sign, and span 0.08 eV, or 27% of r²SCAN+rVV10's value. RPBE, without dispersion, has the same sign as r²SCAN+rVV10.", "zero_point_term_to_add_eV": {"r²SCAN+rVV10": -0.03}}, {"quantity": "reverse barrier", "definition": "The energy of saddle 1 less that of intermediate 1. It's the largest such rise on the way back from the path's end. In ωB97M-V, another of the path's saddles or minima gives a larger value, which is the one given.", "eV": {"r²SCAN+rVV10": 0.15, "HSE06-D3(BJ)": 0.18, "rev-vdW-DF2": 0.17, "RPBE": 0.18, "ωB97M-V": 0.13}, "agreement": "The slab's 4 methods with dispersion span 0.05 eV, or 33% of r²SCAN+rVV10's value.", "zero_point_term_to_add_eV": {"r²SCAN+rVV10": 0.03}}, {"quantity": "largest rise", "definition": "Each method's own largest rise from one state to a later one, between the reactants and the products, among the states that it calculated. In r²SCAN+rVV10 it's from the adsorbed complex to the products apart.", "eV": {"r²SCAN+rVV10": 1.77, "HSE06-D3(BJ)": 1.75, "rev-vdW-DF2": 1.54, "RPBE": 1.04, "ωB97M-V": 1.74}, "agreement": "The slab's 4 methods with dispersion span 0.23 eV, or 13% of r²SCAN+rVV10's value.", "zero_point_term_to_add_eV": {"r²SCAN+rVV10": -0.18}}, {"quantity": "adsorption energy", "definition": "The energy of the adsorbed complex less that of the reactants apart. It's negative where the gas binds, before it reacts. Only places near the reacting sites were searched.", "eV": {"r²SCAN+rVV10": -1.14, "HSE06-D3(BJ)": -1.02, "rev-vdW-DF2": -0.95, "RPBE": -0.46, "ωB97M-V": -1.08}, "agreement": "The slab's 4 methods with dispersion agree on the sign, and span 0.19 eV, or 17% of r²SCAN+rVV10's value. RPBE, without dispersion, has the same sign as r²SCAN+rVV10.", "zero_point_term_to_add_eV": {"r²SCAN+rVV10": 0.12}}, {"quantity": "reaction energy", "definition": "The energy of the products apart less that of the reactants apart. It's negative where the step releases energy. The surface after was relaxed from this path's end, and may not be in its lowest form.", "eV": {"r²SCAN+rVV10": 0.63, "HSE06-D3(BJ)": 0.73, "rev-vdW-DF2": 0.59, "RPBE": 0.59, "ωB97M-V": 0.65}, "agreement": "The slab's 4 methods with dispersion agree on the sign, and span 0.14 eV, or 22% of r²SCAN+rVV10's value. RPBE, without dispersion, has the same sign as r²SCAN+rVV10.", "zero_point_term_to_add_eV": {"r²SCAN+rVV10": -0.06}}, {"quantity": "reaction energy before anything leaves", "definition": "The energy of the path's end less that of the reactants apart.", "eV": {"r²SCAN+rVV10": 0.15, "HSE06-D3(BJ)": 0.24, "rev-vdW-DF2": 0.17, "RPBE": 0.48, "ωB97M-V": 0.23}, "agreement": "The slab's 4 methods with dispersion agree on the sign, and span 0.09 eV, or 60% of r²SCAN+rVV10's value. RPBE, without dispersion, has the same sign as r²SCAN+rVV10.", "zero_point_term_to_add_eV": {"r²SCAN+rVV10": -0.02}}, {"quantity": "desorption energy of what leaves", "definition": "The energy of the products apart less that of the path's end. It includes the surface's relaxation afterwards, and no barrier to it was searched for.", "eV": {"r²SCAN+rVV10": 0.48, "HSE06-D3(BJ)": 0.48, "rev-vdW-DF2": 0.43, "RPBE": 0.11, "ωB97M-V": 0.42}, "agreement": "The slab's 4 methods with dispersion agree on the sign, and span 0.06 eV, or 12% of r²SCAN+rVV10's value. RPBE, without dispersion, has the same sign as r²SCAN+rVV10.", "zero_point_term_to_add_eV": {"r²SCAN+rVV10": -0.04}}], "rate_constants": {"about": "log₁₀ of rates in s⁻¹ over one saddle at one site, by harmonic transition-state theory. Each takes its method's energies, and r²SCAN+rVV10's quantum vibrations of the atoms that the zero-point terms cover, with those under 50 cm⁻¹ raised to that. The spread is that of the methods with dispersion. It isn't the whole error, since tunnelling, other paths, anharmonic motion and the other atoms' entropy are left out. None is given where a barrier is too low for the theory, or from a molecule that the method binds by under 3kT. They haven't been checked against measurements, and aren't rates of growth or etching.", "tables": [{"of": "From the gas over saddle 2. It's for a free site and an ideal gas at 1 Torr, and holds while adsorbed molecules mostly desorb again. None is given where they would mostly fill the site. The products lie above this saddle, so the whole step can be far slower.", "rates": [{"celsius": 200, "log10_per_second": {"r²SCAN+rVV10": null, "HSE06-D3(BJ)": -0.7, "rev-vdW-DF2": 0.2, "RPBE": -2.3, "ωB97M-V": -0.5}}, {"celsius": 300, "log10_per_second": {"r²SCAN+rVV10": 0.7, "HSE06-D3(BJ)": 0.0, "rev-vdW-DF2": 0.7, "RPBE": -1.3, "ωB97M-V": 0.2}, "spread_in_decades": 0.7}, {"celsius": 400, "log10_per_second": {"r²SCAN+rVV10": 1.1, "HSE06-D3(BJ)": 0.5, "rev-vdW-DF2": 1.2, "RPBE": -0.6, "ωB97M-V": 0.7}, "spread_in_decades": 0.7}]}, {"of": "From the adsorbed complex over saddle 2. The molecule can desorb instead, so this doesn't rank gases by how readily they react. The products lie above this saddle, so the whole step can be far slower.", "rates": [{"celsius": 100, "log10_per_second": {"r²SCAN+rVV10": -4.0, "HSE06-D3(BJ)": -3.6, "rev-vdW-DF2": -1.4, "RPBE": 2.1, "ωB97M-V": -4.1}, "spread_in_decades": 2.7}, {"celsius": 200, "log10_per_second": {"r²SCAN+rVV10": -0.2, "HSE06-D3(BJ)": 0.2, "rev-vdW-DF2": 1.9, "RPBE": 4.7, "ωB97M-V": -0.2}, "spread_in_decades": 2.1}, {"celsius": 300, "log10_per_second": {"r²SCAN+rVV10": 2.3, "HSE06-D3(BJ)": 2.6, "rev-vdW-DF2": 4.0, "RPBE": 6.3, "ωB97M-V": 2.3}, "spread_in_decades": 1.7}, {"celsius": 400, "log10_per_second": {"r²SCAN+rVV10": 4.1, "HSE06-D3(BJ)": 4.3, "rev-vdW-DF2": 5.5, "RPBE": 7.5, "ωB97M-V": 4.1}, "spread_in_decades": 1.4}]}, {"of": "Backwards from intermediate 1 over saddle 1. The molecule can desorb instead, so this doesn't rank gases by how readily they react.", "rates": [{"celsius": 100, "log10_per_second": {"r²SCAN+rVV10": 9.8, "HSE06-D3(BJ)": 9.4, "rev-vdW-DF2": 9.7, "RPBE": 9.5, "ωB97M-V": 10.4}, "spread_in_decades": 1.0}, {"celsius": 200, "log10_per_second": {"r²SCAN+rVV10": 10.4, "HSE06-D3(BJ)": 10.1, "rev-vdW-DF2": 10.3, "RPBE": 10.1, "ωB97M-V": 10.9}, "spread_in_decades": 0.8}, {"celsius": 300, "log10_per_second": {"r²SCAN+rVV10": 10.8, "HSE06-D3(BJ)": 10.5, "rev-vdW-DF2": 10.7, "RPBE": 10.5, "ωB97M-V": 11.2}, "spread_in_decades": 0.7}, {"celsius": 400, "log10_per_second": {"r²SCAN+rVV10": 11.0, "HSE06-D3(BJ)": 10.8, "rev-vdW-DF2": 10.9, "RPBE": 10.8, "ωB97M-V": 11.4}, "spread_in_decades": 0.6}]}]}, "notes": ["A separate search over sites and conformers found no product of this equation alone that lies more than 0.05 eV below this path's."], "states": {"about": "All of these are r²SCAN+rVV10's, unless a key names another method. An atom's number is its place in the cell, and a bonded neighbour is any atom within about 1.3 times the sum of the covalent radii, which at a saddle can be a mere contact. Energies count from the surface before the step, with any arriving gas far away. An imaginary wavenumber is from DFT's curvature along a direction that the optimiser's model gave, so its size is a lower limit. Stiff vibrations are the harmonic ones above 1300 cm⁻¹, of the atoms around the reacting bonds alone. A slab's gap and edges are those of the whole thin slab at its k-points, surface states and underside included, so they aren't the material's own. Where a molecule has no bound empty level, its LUMO is a state of its box. The dipole is the whole cell's, and is positive where its positive end is on top.", "in_order": [{"state": "the surface before the step", "is": "a minimum", "lengths_Å": {"Ga138–Cl140": 2.19}, "stiff_vibrations_per_cm": [3780], "bonded_neighbours_Å": {"Ga138": "O128 1.84, O130 1.89, Cl139 2.13, Cl140 2.19", "Cl140": "Ga138 2.19"}, "bader_charges_e": {"Ga138": 1.79, "Cl140": -0.64}, "gap_eV": {"r²SCAN+rVV10": 1.71, "HSE06-D3(BJ)": 2.69}, "band_edges_from_the_vacuum_eV": {"r²SCAN+rVV10": {"highest_filled": -6.63, "lowest_empty": -4.92}, "HSE06-D3(BJ)": {"highest_filled": -7.32, "lowest_empty": -4.64}}, "dipole_e_Å": -0.91}, {"state": "the arriving gas", "is": "a molecule of H₂O", "lengths_Å": {"O141–H142": 0.96}, "stiff_vibrations_per_cm": [1642, 3811, 3913], "bonded_neighbours_Å": {"O141": "H142 0.96, H143 0.96", "H142": "O141 0.96"}, "bader_charges_e": {"O141": -1.13, "H142": 0.57}, "homo_lumo_gap_eV": {"r²SCAN+rVV10": 7.22, "HSE06-D3(BJ)": 7.97}}, {"state": "the adsorbed complex", "is": "a minimum off the path, the lowest that was found with the gas whole, which may lie at another site", "energy_eV": -1.14, "lengths_Å": {"O141–H142": 0.98, "O141–In104": 2.3, "H143–In104": 2.66}, "stiff_vibrations_per_cm": [1665, 3492, 3640, 3782], "bonded_neighbours_Å": {"In104": "O99 2.13, O119 2.13, O101 2.19, O96 2.23, O80 2.23, O141 2.30", "O141": "H143 0.97, H142 0.98, In104 2.30", "H142": "O141 0.98", "H143": "O141 0.97"}, "bader_charges_e": {"In104": 1.96, "O141": -1.22, "H142": 0.63, "H143": 0.62, "sum over the atoms from the gas": 0.03}, "gap_eV": {"r²SCAN+rVV10": 1.73, "HSE06-D3(BJ)": 2.7}, "dipole_e_Å": -0.68, "other_bonds_since_the_reactants": "In104–O141 formed"}, {"state": "the path's start", "is": "a minimum", "energy_eV": -0.85, "lengths_Å": {"H142–Cl140": 3.62, "Ga138–O141": 4.23, "O141–H142": 1.0, "Ga138–Cl140": 2.19}, "other_bonds_since_the_reactants": "In114–O141 formed"}, {"state": "saddle 1", "is": "a saddle", "energy_eV": 0.03, "lengths_Å": {"H142–Cl140": 1.88, "Ga138–O141": 2.01, "O141–H142": 1.02, "Ga138–Cl140": 3.02}, "angles_deg": {"O141–H142–Cl140": 148, "Ga138–Cl140–H142": 51, "H142–O141–Ga138": 97, "Cl140–Ga138–O141": 64}, "imaginary_wavenumber_per_cm": 93, "stiff_vibrations_per_cm": [1590, 2817, 3751, 3812], "bonded_neighbours_Å": {"Ga138": "O128 1.81, O130 1.90, O141 2.01, Cl139 2.14", "Cl140": "none", "O141": "H143 0.97, H142 1.02, Ga138 2.01", "H142": "O141 1.02"}, "bader_charges_e": {"Ga138": 1.86, "Cl140": -0.74, "O141": -1.21, "H142": 0.62}, "gap_eV": {"r²SCAN+rVV10": 1.72, "HSE06-D3(BJ)": 2.69}, "dipole_e_Å": -0.51}, {"state": "intermediate 1", "is": "a minimum", "energy_eV": -0.12, "lengths_Å": {"H142–Cl140": 1.72, "Ga138–O141": 1.92, "O141–H142": 1.08, "Ga138–Cl140": 4.0}, "stiff_vibrations_per_cm": [1559, 1925, 3782, 3794], "bonded_neighbours_Å": {"Ga138": "O128 1.81, O130 1.87, O141 1.92, Cl139 2.13", "Cl140": "none", "O141": "H143 0.97, H142 1.08, Ga138 1.92", "H142": "O141 1.08"}, "bader_charges_e": {"Ga138": 1.87, "Cl140": -0.71, "O141": -1.22, "H142": 0.6}, "gap_eV": {"r²SCAN+rVV10": 1.72, "HSE06-D3(BJ)": 2.7}, "dipole_e_Å": -0.64}, {"state": "saddle 2", "is": "a saddle", "energy_eV": 0.3, "lengths_Å": {"H142–Cl140": 1.29, "Ga138–O141": 1.83, "O141–H142": 2.42, "Ga138–Cl140": 4.11}, "angles_deg": {"O141–H142–Cl140": 134, "Ga138–Cl140–H142": 19, "H142–O141–Ga138": 85, "Cl140–Ga138–O141": 56}, "imaginary_wavenumber_per_cm": 310, "stiff_vibrations_per_cm": [2814, 3771, 3839], "bonded_neighbours_Å": {"Ga138": "O128 1.83, O141 1.83, O130 1.89, Cl139 2.15", "Cl140": "H142 1.29", "O141": "H143 0.96, Ga138 1.83", "H142": "Cl140 1.29"}, "bader_charges_e": {"Ga138": 1.87, "Cl140": -0.34, "O141": -1.25, "H142": 0.34}, "gap_eV": {"r²SCAN+rVV10": 1.7, "HSE06-D3(BJ)": 2.69}, "dipole_e_Å": -0.64}, {"state": "the path's end", "is": "a minimum", "energy_eV": 0.15, "lengths_Å": {"H142–Cl140": 1.31, "Ga138–O141": 1.82, "O141–H142": 3.56, "Ga138–Cl140": 4.04}, "stiff_vibrations_per_cm": [2522, 3763, 3854], "bonded_neighbours_Å": {"Ga138": "O141 1.82, O128 1.83, O130 1.89, Cl139 2.17", "Cl140": "H142 1.31", "O141": "H143 0.96, Ga138 1.82", "H142": "Cl140 1.31"}, "bader_charges_e": {"Ga138": 1.87, "Cl140": -0.4, "O141": -1.25, "H142": 0.36}, "gap_eV": {"r²SCAN+rVV10": 1.71, "HSE06-D3(BJ)": 2.69}, "dipole_e_Å": -0.61}, {"state": "the surface after the step", "is": "a minimum", "lengths_Å": {"Ga138–O141": 1.83}, "stiff_vibrations_per_cm": [3764, 3856], "bonded_neighbours_Å": {"Ga138": "O141 1.83, O128 1.84, O130 1.90, Cl139 2.14", "O141": "H143 0.96, Ga138 1.83"}, "bader_charges_e": {"Ga138": 1.87, "O141": -1.25}, "gap_eV": {"r²SCAN+rVV10": 1.71, "HSE06-D3(BJ)": 2.69}, "band_edges_from_the_vacuum_eV": {"r²SCAN+rVV10": {"highest_filled": -6.33, "lowest_empty": -4.62}, "HSE06-D3(BJ)": {"highest_filled": -7.01, "lowest_empty": -4.33}}, "dipole_e_Å": -0.61}, {"state": "the leaving gas", "is": "a molecule of HCl", "lengths_Å": {"H142–Cl140": 1.28}, "stiff_vibrations_per_cm": [2971], "bonded_neighbours_Å": {"Cl140": "H142 1.28", "H142": "Cl140 1.28"}, "bader_charges_e": {"Cl140": -0.29, "H142": 0.29}, "homo_lumo_gap_eV": {"r²SCAN+rVV10": 7.77, "HSE06-D3(BJ)": 8.29}}]}, "structures": {"about": "Positions in Å of the reacting groups and the atoms that hold them, with the vacuum along +z. The slab is periodic in its plane, so two bonded atoms may be printed a cell apart. The minima and saddles are r²SCAN+rVV10's.", "the path's start": "In114 1.73 15.34 14.53; O128 5.57 11.39 15.33; O130 3.22 12.09 16.42; Ga138 4.91 11.53 17.04; Cl139 4.85 9.69 18.12; Cl140 5.89 13.19 18.08; O141 2.25 14.81 16.86; H142 3.15 14.90 16.44; H143 2.13 15.55 17.47", "saddle 1": "In114 1.78 15.36 14.47; O128 5.55 11.41 15.37; O130 3.15 11.95 16.38; Ga138 4.83 11.36 17.03; Cl139 4.82 9.51 18.10; Cl140 7.44 12.62 17.88; O141 4.74 12.63 18.59; H142 5.73 12.86 18.61; H143 4.58 12.08 19.37", "saddle 2": "In114 1.77 15.37 14.47; O128 5.59 11.38 15.31; O130 3.37 12.32 16.53; Ga138 5.09 11.72 17.04; Cl139 5.11 10.09 18.43; Cl140 8.84 11.11 18.61; O141 6.19 13.07 17.60; H142 7.56 11.31 18.53; H143 6.03 13.39 18.49", "the path's end": "In114 1.77 15.37 14.47; O128 5.60 11.37 15.29; O130 3.42 12.35 16.55; Ga138 5.14 11.72 17.03; Cl139 5.04 9.97 18.31; Cl140 8.49 9.79 18.20; O141 6.20 13.06 17.61; H142 7.18 9.69 18.17; H143 6.48 12.99 18.53"}, "notes_on_the_results": {"doubts": ["Another proposed path, which might be lower, came to nothing in DFT. The path has a hump, beyond which no minimum was found.", "In the adsorbed complex, from which the barrier counts, the gas is bonded to In104 and not to the reacting site. It binds there by 1.14 eV in r²SCAN+rVV10, so much of that value may be its release, and not the reaction's own barrier."]}, "run_times": ["search for the lowest product with the learned potential PET-MAD and D3(BJ), 2 runs (142 to 143 atoms): 424 to 476 s each on 16 vCPUs (Intel Xeon).", "first guesses at the step's saddles with the learned potential PET-MAD and D3(BJ), 2 runs (142 to 143 atoms): 311 to 522 s each on 16 vCPUs (AMD EPYC, Intel Xeon).", "relaxations with a learned potential, and not DFT, 3 runs (140 to 143 atoms): 41 to 62 s each on one shared H100.", "checks of the proposed structures with the learned potential PET-MAD and D3(BJ), 3 runs (142 to 143 atoms): 36 to 401 s each on 8 vCPUs (AMD EPYC, Intel Xeon).", "r²SCAN+rVV10 relaxation in our DFT code, with the learned potential PET-MAD choosing the steps, 15 runs (138 to 143 atoms): 49 to 308 s each on 16 vCPUs (AMD EPYC, Intel Xeon).", "r²SCAN+rVV10 single point in our DFT code, with a search for lower electronic states, 20 runs (138 to 143 atoms): 71 to 303 s each on 16 vCPUs (AMD EPYC, AMD EPYC 9755, Intel Xeon, Intel Xeon 6975P-C).", "r²SCAN+rVV10 relaxation of a molecule in our DFT code, with the learned potential PET-MAD choosing the steps, 3 runs (2 to 4 atoms): 12 to 26 s each on 8 vCPUs (AMD EPYC, Intel Xeon).", "r²SCAN+rVV10 single point of a molecule in our DFT code, with a search for lower electronic states, 3 runs (2 to 4 atoms): 15 to 29 s each on 8 vCPUs (AMD EPYC, AMD EPYC 9755, Intel Xeon).", "search for the step's paths with the learned potential PET-MAD and D3(BJ) (143 atoms): 7,989 s on 16 vCPUs (AMD EPYC).", "searches for saddles and their ends with a learned potential, and not DFT, 3 runs (143 atoms): 20 to 667 s each on one shared H100.", "turning groups about their bonds, with no energies: 2 s on 4 vCPUs (AMD EPYC).", "r²SCAN+rVV10 search for saddles and their ends in our DFT code, with the learned potential PET-MAD choosing the steps (143 atoms): 5,240 s on 16 vCPUs (AMD EPYC).", "rev-vdW-DF2 single point of a molecule in our DFT code, with a search for lower electronic states, 2 runs (2 to 3 atoms): 11 to 15 s each on 8 vCPUs (AMD EPYC, AMD EPYC 9755).", "RPBE single point of a molecule in our DFT code, with a search for lower electronic states, 2 runs (2 to 3 atoms): 6 to 10 s each on 8 vCPUs (AMD EPYC, Intel Xeon).", "HSE06-D3(BJ) single point of a molecule in our DFT code, with a search for lower electronic states, 2 runs (2 to 3 atoms): 11 to 12 s each on 8 vCPUs (AMD EPYC, AMD EPYC 9755).", "ωB97M-V single point of a molecule in our DFT code, with a search for lower electronic states, 2 runs (2 to 3 atoms): 34 to 54 s each on 8 vCPUs (AMD EPYC, Intel Xeon).", "rev-vdW-DF2 single point in our DFT code, with a search for lower electronic states, 2 runs (140 to 143 atoms): 65 to 106 s each on 16 vCPUs (AMD EPYC, AMD EPYC 9755).", "RPBE single point in our DFT code, with a search for lower electronic states, 2 runs (140 to 143 atoms): 44 to 78 s each on 16 vCPUs (AMD EPYC, AMD EPYC 9755).", "HSE06-D3(BJ) single point in our DFT code, with a search for lower electronic states, 2 runs (140 to 143 atoms): 18 s each on one H100.", "ωB97M-V single point in our DFT code, with a search for lower electronic states, 2 runs (140 to 143 atoms): 40 s each on one H100.", "rev-vdW-DF2 single points on 5 structures in our DFT code, with a search for lower electronic states (143 atoms): 508 s on 16 vCPUs (AMD EPYC 9755).", "RPBE single points on 5 structures in our DFT code, with a search for lower electronic states (143 atoms): 391 s on 16 vCPUs (Intel Xeon 6975P-C).", "HSE06-D3(BJ) single points on 5 structures in our DFT code, with a search for lower electronic states (143 atoms): 88 s on one H100.", "ωB97M-V single points on 5 structures in our DFT code, with a search for lower electronic states (143 atoms): 200 s on one H100.", "r²SCAN+rVV10 force constants by finite differences in our DFT code, 7 runs (140 to 143 atoms): 658 to 1,627 s each on 16 vCPUs (AMD EPYC, AMD EPYC 9755, Intel Xeon, Intel Xeon 6975P-C).", "r²SCAN+rVV10 force constants by finite differences in our DFT code, 2 runs (2 to 3 atoms): 35 to 46 s each on 8 vCPUs (AMD EPYC, Intel Xeon)."]}